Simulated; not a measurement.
{"formula": "Ca2Pd6GeB", "space_group": "R-3m", "property": "Bader charges", "method": {"name": "r²SCAN, with Bader's analysis of the density", "program": "our DFT code", "known_error": "In our tests on over 100 crystals, our DFT code's and VASP's mean charges of an element differed by 0.01 e in the median, and by about 0.3 e at most, in perchlorates, where our DFT code's match a calculation with all the electrons."}, "notes": ["A Bader charge is not an oxidation state: in a salt it's usually smaller, and in an alloy it also counts how the atoms share the space.", "Our own script averages the atoms' charges, and gives any maximum of the density on a bond between two like atoms of a non-metal or metalloid to those atoms.", "Electrons between the atoms, as in an electride, count as an atom's unless the density has a maximum there."], "structure": {"cell": {"a": 5.746, "c": 18.469}, "sites": [["Ca", "6c", 0, 0, 0.2804], ["Pd", "18h", 0.1598, 0.8402, 0.1047], ["Ge", "3a", 0, 0, 0], ["B", "3b", 0, 0, 0.5]], "relaxed_in": "r²SCAN", "starting_structure": "a calculated one from the Alexandria database"}, "values": {"mean_charges_e": {"Ca": 1.44, "Pd": -0.51, "Ge": 0.03, "B": 0.17}, "mean_basin_volumes_Å3": {"Ca": 13.8, "Pd": 20.8, "Ge": 17.1, "B": 6.2}}, "ground_state": {"method": "r²SCAN", "program": "our DFT code", "energy_above_hull_meV_per_atom": 52, "magnetic_order": "none"}, "run_times": {"this_property": ["Our DFT code, r²SCAN single point with Bader charges (10 atoms, 675 k-points): 39 s on 4 vCPUs (AMD EPYC)."]}}